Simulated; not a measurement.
{"formula": "AgHfVO5", "space_group": "C2/c", "property": "band gap", "method": {"name": "HSE06, without phonons or spin–orbit coupling, but for the values that name the coupling", "program": "dft", "known_error": "In our tests on 25 oxides of early transition metals to which it gave 2 to 4 eV, HSE06 missed the measured gap, mostly an edge of absorption, by 0.4 eV on average, and was usually too wide."}, "notes": ["The change that spin–orbit coupling makes to the gap is from HSE06 made self-consistent with it.", "Coordinates of k are in the reciprocal axes of the conventional cell."], "values": {"band_gap_eV": 3.48, "gap_type": "indirect", "valence_top_at": "zone-boundary point k = (0.5, 0.5, −0.5)", "conduction_bottom_at": "zone-boundary point k = (0, 1, 0)", "least_direct_gap_eV": 3.58, "least_direct_gap_at": "Γ", "band_gap_with_spin_orbit_eV": 3.44, "least_direct_gap_with_spin_orbit_eV": 3.53}, "structure": {"cell": {"a": 7.378, "b": 8.883, "c": 7.685, "beta": 115.1}, "sites": [["Ag", "4e", 0, 0.3214, 0.25], ["Hf", "4a", 0, 0, 0], ["V", "4e", 0, 0.6659, 0.25], ["O", "4e", 0, 0.0713, 0.25], ["O", "8f", 0.0748, 0.2202, 0.6141], ["O", "8f", 0.1947, 0.4461, 0.8965]], "relaxed_in": "r²SCAN", "starting_structure": "a calculated one from the Alexandria database"}, "ground_state": {"method": "r²SCAN", "program": "dft", "energy_above_hull_meV_per_atom": 33, "band_gap_eV": 2.26, "band_gap_with_spin_orbit_eV": 2.22, "magnetic_order": "none"}, "run_times": {"this_property": ["HSE06 single point with band energies, 2 runs (16 atoms): 14 s (18 k-points, bands at 2 k-points) and 38 s (45 k-points, bands at 7 k-points) on 16 vCPUs (AMD EPYC).", "HSE06+SOC single point with band energies (16 atoms, 18 k-points, bands at 2 k-points): 2.3 min on 16 vCPUs (AMD EPYC).", "Together these used 51 vCPU-minutes."]}}